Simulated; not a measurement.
{"formula": "Y6SbAs2S3", "space_group": "C2/m", "property": "plasma frequency and Fermi velocity", "method": {"name": "r²SCAN", "program": "The DFT code and BoltzTraP2 26.3.1", "known_error": "In our tests on 28 metals, its plasma frequencies missed the measured ones by 13% in the median and were mostly too high, most of all in the magnets Fe and FeSn, at 1.7 and 2.6 times the measured."}, "notes": ["BoltzTraP2 interpolated the bands from 4483 irreducible k-points. The sums over the Fermi surface are at 300 K, without spin–orbit coupling. The plasma frequency is Drude's, unscreened. All electrons are taken to have one mean free path λ, which isn't calculated. Correlations that make electrons heavier are left out."], "structure": {"cell": {"a": 17.694, "b": 4.07, "c": 8.128, "beta": 102.88}, "sites": [["Y", "4i", 0.1673, 0, 0.5826], ["Y", "4i", 0.1727, 0, 0.0891], ["Y", "4i", 0.4994, 0, 0.732], ["Sb", "2a", 0, 0, 0], ["As", "4i", 0.3327, 0, 0.6658], ["S", "2c", 0, 0, 0.5], ["S", "4i", 0.3344, 0, 0.1674]], "relaxed_in": "r²SCAN", "starting_structure": "a calculated one from the Alexandria database"}, "values": {"plasma_frequency_eV": 3.95, "rms_fermi_velocity_1e5_m_per_s": 6.63, "resistivity_times_mean_free_path_1e-16_ohm_m2": 22.0, "lowest_plasma_frequency_eV": 3.52, "highest_plasma_frequency_eV": 4.49, "resistivity_times_mean_free_path_along_best_axis_1e-16_ohm_m2": 18.2, "resistivity_times_mean_free_path_along_worst_axis_1e-16_ohm_m2": 25.9}, "ground_state": {"method": "r²SCAN", "program": "dft", "energy_above_hull_meV_per_atom": 31, "magnetic_order": "none"}, "notes_on_the_results": {"notes": ["The plasma frequency is 4.49 eV at 4° from a, 3.78 along b and 3.52 at 4° from the normal to the ab plane, with a root mean square of 3.95. On their own k-mesh, these sums have 0.32 states per eV and atom at the Fermi level.", "The resistivity times λ is 18.2 × 10⁻¹⁶ Ω m² at 7° from a, 23.3 along b and 25.9 at 7° from the normal to the ab plane, with a harmonic mean of 22.0."]}, "run_times": {"this_property": ["r²SCAN single point with band energies, 11 runs (12 atoms, 160 k-points): from 9 s (bands at 82 k-points) to 55 s (bands at 1,494 k-points) on 16 vCPUs (AMD EPYC), summing to 5.5 min.", "BoltzTraP2, band interpolation and Boltzmann transport, 4 runs (12 atoms, 5 bands): from 5 s (82 irreducible k-points) to 10 s (1,453 irreducible k-points) on 4 vCPUs (Intel Xeon), summing to 27 s.", "BoltzTraP2, band interpolation and Boltzmann transport (12 atoms, 5 bands, 4,483 irreducible k-points): 65 s on 32 vCPUs (AMD EPYC).", "Together these used 2.1 vCPU-hours."]}}